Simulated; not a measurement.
{"formula": "CmTe2O5Br", "space_group": "I4/mmm", "property": "band gap", "method": {"name": "HSE06, without phonons or spin–orbit coupling, but for the values that name the coupling", "program": "dft", "known_error": "We have no test on such magnets, and in our tests on four magnetic dioxides of actinides HSE06 missed the measured gap by 0.3 eV on average."}, "notes": ["HSE06's band edges were sought on its k-mesh, at points where the ground state's bands lie at or near their edges, and where its own levels pointed to a narrower gap. So a place that symmetry doesn't fix is usually taken from those bands, and is only rough.", "That is with the moments along c, and is only an estimate, since a magnet's band edges may be other states in the two methods.", "Coordinates of k are in the reciprocal axes of the conventional cell.", "The remaining notes are on the crystal's structure and ground state.", "Nearly all the compounds of Cm from which the hull is built are copies of like elements' compounds, so a missing competing phase is likelier than usual.", "r²SCAN+rVV10 can choose the wrong magnetic order, or give one to a crystal that really has none."], "values": {"band_gap_eV": 3.61, "gap_type": "indirect", "valence_top_at": "near k = (0.43, 0, 0)", "conduction_bottom_at": "Γ", "least_direct_gap_eV": 3.65, "least_direct_gap_at": "near k = (0.43, 0, 0)", "band_gap_with_spin_orbit_eV": 3.42}, "structure": {"cell": {"a": 5.378, "c": 18.615}, "sites": [["Cm", "4d", 0, 0.5, 0.25], ["Te", "4e", 0, 0, 0.1053], ["Te", "4e", 0, 0, 0.3729], ["Br", "4c", 0, 0.5, 0], ["O", "4e", 0, 0, 0.2695], ["O", "16m", 0.2331, 0.2331, 0.1572]], "relaxed_in": "r²SCAN+rVV10", "starting_structure": "a guess, made by putting other elements into another crystal's structure, with its cell estimated from like compounds, by learned potentials and a fit to DFT's volumes"}, "ground_state": {"method": "r²SCAN+rVV10", "program": "dft", "energy_above_hull_meV_per_atom": 0, "band_gap_eV": 2.96, "band_gap_with_spin_orbit_eV": 2.77, "magnetic_order": "antiferromagnetic"}, "notes_on_the_results": {"notes": ["The gap with spin–orbit coupling is HSE06's, less the 0.19 eV that the coupling takes from the gap in r²SCAN+rVV10 on this structure."]}, "run_times": {"this_property": ["HSE06 single point with band energies (18 atoms, 32 k-points, bands at 6 k-points, spin-polarised): 4.5 min on 16 vCPUs (Intel Xeon)."]}}